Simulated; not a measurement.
{"formula": "Mg3PuZr2N6", "space_group": "C2/m", "property": "effective masses", "method": {"name": "r²SCAN without spin–orbit coupling or phonons, as the bare bands' conductivity masses, averaged over each edge's carriers at 300 K", "program": "The DFT code and BoltzTraP2 26.3.1", "known_error": "We have no test on magnets or on f bands, whose masses depend strongly on the functional."}, "notes": ["A carrier's mass is the harmonic mean over directions.", "The distance to the next band is the least at one k-point, among the states within 0.1 eV of the edge.", "A density-of-states mass is that of one band with both spins which would hold as many carriers.", "The moments are held in their order, which a real crystal may have lost at 300 K. Another order, even of nearly the same energy, can halve or double a heavy mass.", "In reality an actinide's 5f bands are much changed by spin–orbit coupling and by correlation, which are left out, so the figures for any edge that is made of them are only a rough guide.", "Coordinates of k are in the reciprocal axes of the conventional cell.", "The remaining notes are on the crystal's structure and ground state.", "A partly filled 5f shell has several states in r²SCAN, and a calculation can end in one that is up to 0.1 eV per atom above the lowest, with another gap and another ranking of the magnetic orders.", "r²SCAN puts the filled 5f levels of plutonium too high and the empty ones too low, so the real gap may be much wider than r²SCAN's.", "r²SCAN can choose the wrong magnetic order, or give one to a crystal that really has none."], "caution": "Some of these results are doubtful; see the notes after them.", "structure": {"cell": {"a": 14.077, "b": 3.259, "c": 6.398, "beta": 101.1}, "sites": [["Mg", "2a", 0, 0, 0], ["Mg", "4i", 0.3286, 0, 0.6646], ["Pu", "2c", 0, 0, 0.5], ["Zr", "4i", 0.3315, 0, 0.1606], ["N", "4i", 0.1678, 0, 0.5969], ["N", "4i", 0.171, 0, 0.0799], ["N", "4i", 0.4942, 0, 0.2443]], "relaxed_in": "r²SCAN", "starting_structure": "a calculated one from the Alexandria database"}, "values": {"electron_mass_mₑ": 2.4, "electron_masses_by_direction_mₑ": {"along b": 1.8, "at 6° from the normal to the bc plane": 2.1, "at 6° from c": 4.2}, "electron_density_of_states_mass_mₑ": 3.7, "effective_density_of_conduction_states_at_300_K_per_cm3": 1.8e+20, "conduction_bottom_at": "near k = (0.19, 0.35, 0.19)", "distance_to_the_next_conduction_band_of_its_spin_eV": 0.11, "distance_to_the_conduction_bottom_of_the_other_spin_eV": 0.21, "hole_mass_mₑ": 1.5, "hole_masses_by_direction_mₑ": {"at 21° from [101]": 0.78, "along b": 1.4, "at 20° from [10−1]": 30}, "hole_density_of_states_mass_mₑ": 3.6, "effective_density_of_valence_states_at_300_K_per_cm3": 1.7e+20, "valence_top_at": "zone-boundary point k = (0.5, 0.5, −0.5)", "distance_to_the_next_valence_band_of_its_spin_eV": 0.11, "distance_to_the_valence_top_of_the_other_spin_eV": 0.88}, "ground_state": {"method": "r²SCAN", "program": "dft", "energy_above_hull_meV_per_atom": 29, "magnetic_order": "ferromagnetic"}, "notes_on_the_results": {"notes": ["HSE06 puts the conduction bottom at zone-boundary point k = (1, 0, 0), so the electrons' masses may differ from these.", "HSE06 puts the valence top at zone-boundary point k = (0.5, 0.5, 0), so the holes' masses may differ from these.", "The gap of these bands, 0.69 eV, is well under HSE06's, 1.75, so their edges may be other states than the real ones, or have other shapes.", "The remaining notes are on the crystal's structure and ground state.", "The ground state's moments on plutonium are the spins alone, without the orbital moments that spin–orbit coupling brings. The real moments on plutonium, and their order, may be quite different, or they may vanish."]}, "run_times": {"this_property": ["r²SCAN single point with band energies, 6 runs (12 atoms, 288 k-points, spin-polarised): from 42 s (bands at 113 k-points) to 76 s (bands at 320 k-points) on 16 vCPUs (Intel Xeon), summing to 6.0 min.", "BoltzTraP2, band interpolation and Boltzmann transport (12 atoms, 7 bands, 632 irreducible k-points): 12 s on 4 vCPUs (AMD EPYC).", "Together these used 96 vCPU-minutes."]}}